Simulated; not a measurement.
{"formula": "LiAc3Fe2O9", "space_group": "P-3m1", "property": "band gap", "method": {"name": "HSE06, without phonons or spin–orbit coupling", "program": "dft", "known_error": "In our tests HSE06 and r²SCAN disagreed on which magnets are half-metals, as on Co₂MnSi and Co₂FeSi, and we have no test of one spin's gap against measurement."}, "notes": ["HSE06 exaggerates a metal's splitting of the spins, and can make a half-metal of one that really has no such gap, or no moments.", "The calculation keeps the crystal's symmetry, so it could miss a gap that needs orbitals or charges to order, or atoms to pair.", "The remaining notes are on the crystal's structure and ground state.", "r²SCAN+U can choose the wrong magnetic order, or give one to a crystal that really has none."], "caution": "The crystal's structure or ground state is in some doubt; see the notes after the results.", "values": {"band_gap_eV": 0.0, "gap_of_one_spin_eV": 3.1, "sizes_of_the_largest_moments_within_atomic_spheres_μB": {"Fe": 3.4}}, "structure": {"cell": {"a": 5.551, "c": 6.812}, "sites": [["Li", "1a", 0, 0, 0], ["Fe", "2d", "1/3", "2/3", 0.329], ["Ac", "1b", 0, 0, 0.5], ["Ac", "2d", "1/3", "2/3", 0.844], ["O", "3f", 0.5, 0, 0.5], ["O", "6i", 0.1718, 0.8282, 0.1754]], "relaxed_in": "r²SCAN+U (U = 2.5 eV on Fe)", "starting_structure": "a calculated one from the Alexandria database"}, "ground_state": {"method": "r²SCAN+U", "program": "dft", "energy_above_hull_meV_per_atom": 29, "band_gap_eV": 0.0, "band_gap_with_spin_orbit_eV": 0.0, "magnetic_order": "ferromagnetic"}, "notes_on_the_results": {"notes": ["The valence and conduction bands overlap, by at least 0.49 eV.", "It is a half-metal in HSE06: the minority spin has a gap of 3.10 eV, with the Fermi level about 1.3 eV above the gap's lower edge.", "In r²SCAN+U it is a half-metal too.", "The remaining notes are on the crystal's structure and ground state.", "The Fe ions lie on a symmetry axis and, by a rough count from the net moment, may have their d level partly filled, and no run started from a Jahn–Teller distortion that alternates from ion to ion. So r²SCAN+U could have missed a gap that needs such a distortion, or an order of the orbitals or charges.", "The crystal comes out as a metal with its U, which suits insulators: a U favours moments, and an order of charges or orbitals that would open a gap can be missed."]}, "run_times": {"this_property": ["HSE06 single point with band energies, 2 runs (15 atoms, 100 k-points, bands at 8 k-points, spin-polarised): 96 to 97 s each on 32 vCPUs (Intel Xeon).", "PBEsol+U single point, 6 runs (15 atoms, 18 k-points, spin-polarised): 7 to 31 s each on 4 vCPUs, summing to 1.9 min.", "PBEsol+U search for the lowest filling of the orbitals (15 atoms, 18 k-points, spin-polarised, light settings): 1.7 min on 4 vCPUs (Intel Xeon).", "Together these used 2.0 vCPU-hours."]}}